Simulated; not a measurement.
{"material": "amorphous Al₀.₅Si₀.₅N₁.₁₇ on 4H-SiC", "family": "amorphous insulators on GaN and silicon carbide", "design": {"channel": "4H-SiC", "host": "Al", "guest": "Si", "share": 0.5, "nitrogen": 1}, "what": "one cell of amorphous Al₀.₅Si₀.₅N₁.₁₇", "formula": "Al30N70Si30", "method": "Quenched from the melt with the learned potential PET-MAD, which also gave the vibrations, and relaxed with its cell in r²SCAN (our DFT code). The gap with vibrations is from one snapshot, so its difference from the gap at rest is noisy. A gap is at Γ. It passes over one filled level for every 20 anions, and up to as many empty ones that are spread over fewer than ten atoms. The optical permittivity is from r²SCAN in VASP.", "check_against_measurements": {"summary": "Barriers for holes were compared with 18 photoemission values from three groups, mostly of simple oxides on GaN. A change of insulator within one group's values was 0.63 eV off, against 1.03 eV for predicting no change, but among the metal oxides alone it was hardly better than predicting no change. Barriers for electrons failed the same check (1.6 eV off, no better than no change), and oxynitrides, the interface's own dipole and the other properties are unchecked.", "properties": {"barrier for holes": {"bar": "missed, with an error in a change of 0.63 eV, where 0.5 was allowed and predicting no change gives 1.03", "least_change_taken_as_resolved": "0.65 eV"}}, "failed": {"barrier for electrons": "an error in a change of 1.63 eV, against a bar of 0.50 and 1.60 for predicting no change"}}, "known_limit": "Against 12 measured cases on GaN and SiC, ten of this method's conduction edges were within about 0.8 eV, as often high as low. MgO's was about 3 eV too low, and that of an oxide of Al and Ti 1.5 eV too high. So a change in the barrier for electrons between insulators was no better than predicting none.", "caveats": ["By our own rule, a cell is partly crystallised if its cations' strongest Bragg peak is over half a perfect crystal's. Glassy ones have 0.15 to 0.4 of it, and some lie between.", "The hybrid's gaps of these glasses can miss those of real films by about 2 eV either way. Silica's is 9.9 eV against a measured 8.9 (Afanas'ev and Stesmans, 2000), and MgO's barriers on GaN are 2.3 eV for holes and 0.1 for electrons, against a measured 1.2 and 2.8 (Supardan and colleagues, 2019)."], "quench_ps": 13.8, "partly_crystallised": false, "density_g_cm3": 2.876, "optical_permittivity_zz": 4.012, "gap_ev": {"r2scan": 3.075, "hse06": 3.881, "dielectric_dependent_pbe0": 4.616, "dielectric_dependent_pbe0_with_vibrations": 4.263}, "cations": {"Al": {"anions_around": 4.0, "median_bond_angstrom": 1.901}, "Si": {"anions_around": 4.0, "median_bond_angstrom": 1.739}}, "largest_force_left_ev_angstrom": 0.033, "structure_from_learned_potential": {"lattice_angstrom": [[11.541, 0.0, 0.0], [0.0, 11.541, 0.0], [0.0, 0.0, 11.541]], "sites_fractional": [["Si", 0.7661, 0.6782, 0.4302], ["N", 0.3714, 0.9241, 0.057], ["N", 0.9265, 0.0072, 0.9017], ["Al", 0.1576, 0.5539, 0.392], ["Al", 0.833, 0.7884, 0.6577], ["Al", 0.6279, 0.0556, 0.3237], ["N", 0.0201, 0.279, 0.5914], ["N", 0.1364, 0.0232, 0.1095], ["Si", 0.7457, 0.2792, 0.7275], ["N", 0.8136, 0.5582, 0.5036], ["N", 0.1288, 0.2715, 0.3448], ["Al", 0.9155, 0.4818, 0.3134], ["N", 0.155, 0.8064, 0.9777], ["N", 0.5539, 0.7265, 0.9558], ["Si", 0.0183, 0.9878, 0.189], ["N", 0.0672, 0.8683, 0.2805], ["N", 0.5431, 0.2539, 0.1046], ["N", 0.7121, 0.8843, 0.9484], ["Al", 0.3176, 0.0768, 0.3178], ["N", 0.5819, 0.4459, 0.4603], ["N", 0.0125, 0.6819, 0.1486], ["N", 0.7352, 0.3389, 0.0493], ["Si", 0.6893, 0.6029, 0.2095], ["N", 0.208, 0.4024, 0.7735], ["Si", 0.4522, 0.2092, 0.2066], ["Si", 0.2094, 0.1518, 0.0752], ["N", 0.8285, 0.153, 0.717], ["Al", 0.1984, 0.8586, 0.3812], ["N", 0.9724, 0.5345, 0.7244], ["N", 0.3461, 0.6448, 0.9075], ["Al", 0.3564, 0.0105, 0.9232], ["N", 0.4975, 0.0168, 0.8466], ["Al", 0.8903, 0.6725, 0.0382], ["Si", 0.0898, 0.1688, 0.6649], ["Si", 0.4888, 0.9199, 0.5153], ["Si", 0.689, 0.21, 0.1192], ["N", 0.6568, 0.6639, 0.3391], ["Si", 0.699, 0.4716, 0.5465], ["Al", 0.6333, 0.8024, 0.0692], ["N", 0.2129, 0.4828, 0.2473], ["Si", 0.9472, 0.1104, 0.804], ["Al", 0.3008, 0.6179, 0.2479], ["Al", 0.611, 0.1071, 0.8959], ["N", 0.9863, 0.7428, 0.6337], ["Si", 0.8362, 0.1111, 0.3202], ["N", 0.1408, 0.5419, 0.0031], ["N", 0.1464, 0.4591, 0.5191], ["Si", 0.2805, 0.0439, 0.5739], ["Al", 0.2237, 0.2338, 0.8203], ["N", 0.1306, 0.2731, 0.107], ["N", 0.425, 0.3193, 0.3157], ["N", 0.9617, 0.1218, 0.2408], ["N", 0.8592, 0.5288, 0.9876], ["Si", 0.4842, 0.4847, 0.5705], ["N", 0.7713, 0.9734, 0.3161], ["Al", 0.2246, 0.8851, 0.1256], ["Si", 0.0351, 0.2556, 0.2225], ["Al", 0.2191, 0.5395, 0.8672], ["Si", 0.8107, 0.9866, 0.9966], ["Al", 0.4071, 0.2663, 0.4717], ["Al", 0.9697, 0.586, 0.5517], ["Al", 0.1115, 0.4375, 0.1151], ["N", 0.0092, 0.0448, 0.6714], ["N", 0.3216, 0.8801, 0.8232], ["Si", 0.1397, 0.6767, 0.0653], ["Al", 0.2718, 0.452, 0.6243], ["N", 0.6374, 0.2431, 0.8235], ["N", 0.2311, 0.1449, 0.6757], ["N", 0.6017, 0.5492, 0.6472], ["N", 0.4038, 0.9685, 0.6211], ["Si", 0.8725, 0.069, 0.6005], ["Al", 0.0451, 0.3862, 0.7375], ["N", 0.7412, 0.6992, 0.7687], ["N", 0.3055, 0.9248, 0.2773], ["N", 0.864, 0.7642, 0.3558], ["Si", 0.8731, 0.2845, 0.5166], ["Al", 0.0373, 0.8998, 0.5903], ["Al", 0.4943, 0.5898, 0.903], ["Si", 0.3626, 0.6717, 0.4669], ["N", 0.3383, 0.1255, 0.4626], ["N", 0.1759, 0.9432, 0.52], ["N", 0.715, 0.097, 0.0245], ["Si", 0.2487, 0.7602, 0.8568], ["Si", 0.8423, 0.4362, 0.0991], ["N", 0.4557, 0.7913, 0.4617], ["N", 0.7532, 0.7219, 0.1306], ["Al", 0.512, 0.47, 0.3212], ["N", 0.9665, 0.3877, 0.1809], ["Si", 0.677, 0.3652, 0.9], ["N", 0.4894, 0.0664, 0.2479], ["N", 0.5643, 0.4558, 0.9279], ["Si", 0.4318, 0.9366, 0.1925], ["Si", 0.996, 0.7287, 0.2928], ["N", 0.9327, 0.3694, 0.4188], ["N", 0.5577, 0.8098, 0.7292], ["Si", 0.6316, 0.6954, 0.658], ["N", 0.2737, 0.147, 0.9425], ["Al", 0.574, 0.4097, 0.0788], ["N", 0.4231, 0.6033, 0.3438], ["N", 0.1696, 0.6675, 0.775], ["Al", 0.2587, 0.3251, 0.2643], ["N", 0.9485, 0.7324, 0.886], ["N", 0.8558, 0.1428, 0.4719], ["Al", 0.5207, 0.7328, 0.3251], ["Si", 0.6484, 0.7908, 0.8537], ["N", 0.7943, 0.506, 0.2214], ["N", 0.9041, 0.9185, 0.1047], ["N", 0.5264, 0.8235, 0.1912], ["N", 0.0488, 0.225, 0.8056], ["N", 0.2307, 0.6987, 0.4008], ["N", 0.8553, 0.928, 0.5775], ["N", 0.0106, 0.6024, 0.3789], ["N", 0.6034, 0.9904, 0.4687], ["Al", 0.7421, 0.9061, 0.4654], ["Al", 0.8408, 0.545, 0.8305], ["N", 0.3683, 0.5816, 0.5819], ["Al", 0.4002, 0.7595, 0.03], ["Al", 0.0052, 0.8696, 0.9523], ["N", 0.7118, 0.7605, 0.5451], ["Al", 0.8126, 0.8444, 0.2262], ["N", 0.7548, 0.336, 0.5878], ["N", 0.7845, 0.399, 0.806], ["N", 0.3077, 0.1794, 0.1906], ["Si", 0.0244, 0.6744, 0.768], ["N", 0.272, 0.7185, 0.1344], ["N", 0.4023, 0.3622, 0.5926], ["Si", 0.0732, 0.3423, 0.4612], ["N", 0.5646, 0.5248, 0.1783], ["Si", 0.4481, 0.9146, 0.7529], ["N", 0.7189, 0.1856, 0.2643]]}, "structure_after_r2scan": {"lattice_angstrom": [[11.992, 0.055, 0.027], [0.055, 11.064, -0.024], [0.027, -0.024, 11.456]], "sites_fractional": [["Si", 0.7646, 0.6872, 0.424], ["N", 0.3633, 0.9298, 0.0564], ["N", 0.9277, 0.0146, 0.9128], ["Al", 0.1593, 0.5477, 0.3962], ["Al", 0.8252, 0.8005, 0.6674], ["Al", 0.6267, 0.064, 0.3211], ["N", 0.0306, 0.2729, 0.5899], ["N", 0.1305, 0.0255, 0.1154], ["Si", 0.7549, 0.2843, 0.7274], ["N", 0.8126, 0.554, 0.485], ["N", 0.1433, 0.2341, 0.3412], ["Al", 0.9114, 0.4838, 0.3231], ["N", 0.1531, 0.8109, 0.9777], ["N", 0.5532, 0.7257, 0.9539], ["Si", 0.0157, 0.9827, 0.1935], ["N", 0.0645, 0.8685, 0.2909], ["N", 0.545, 0.2581, 0.1144], ["N", 0.7062, 0.8965, 0.9387], ["Al", 0.2598, 0.0953, 0.3188], ["N", 0.587, 0.4348, 0.4517], ["N", 0.018, 0.6764, 0.1505], ["N", 0.731, 0.3442, 0.0497], ["Si", 0.6901, 0.6076, 0.2098], ["N", 0.2135, 0.4034, 0.7637], ["Si", 0.4486, 0.2038, 0.2054], ["Si", 0.2069, 0.1532, 0.0704], ["N", 0.8545, 0.1737, 0.7217], ["Al", 0.1998, 0.8554, 0.3777], ["N", 0.9737, 0.534, 0.7168], ["N", 0.3437, 0.6457, 0.9051], ["Al", 0.361, 0.0149, 0.9207], ["N", 0.499, 0.0134, 0.8504], ["Al", 0.893, 0.6784, 0.045], ["Si", 0.0908, 0.1569, 0.6661], ["Si", 0.4591, 0.9598, 0.4889], ["Si", 0.6862, 0.2144, 0.1263], ["N", 0.6565, 0.6838, 0.3348], ["Si", 0.7018, 0.4658, 0.5346], ["Al", 0.6268, 0.8084, 0.0671], ["N", 0.2066, 0.481, 0.246], ["Si", 0.954, 0.1172, 0.8128], ["Al", 0.2974, 0.6181, 0.2534], ["Al", 0.6255, 0.0827, 0.8973], ["N", 0.9759, 0.7542, 0.6345], ["Si", 0.832, 0.1089, 0.3291], ["N", 0.1409, 0.5378, 0.9967], ["N", 0.1798, 0.4294, 0.5023], ["Si", 0.2832, 0.0357, 0.58], ["Al", 0.2252, 0.2356, 0.8155], ["N", 0.1197, 0.2698, 0.1011], ["N", 0.4201, 0.3154, 0.3185], ["N", 0.953, 0.1174, 0.2444], ["N", 0.8643, 0.5306, 0.9896], ["Si", 0.4941, 0.4771, 0.5665], ["N", 0.7609, 0.9701, 0.3348], ["Al", 0.2243, 0.8885, 0.1208], ["Si", 0.0314, 0.2472, 0.2179], ["Al", 0.2212, 0.5401, 0.8625], ["Si", 0.8126, 0.9864, 0.0025], ["Al", 0.4227, 0.2485, 0.471], ["Al", 0.9538, 0.5969, 0.5498], ["Al", 0.1037, 0.4384, 0.1147], ["N", 0.0074, 0.0301, 0.6726], ["N", 0.3221, 0.8849, 0.8185], ["Si", 0.1412, 0.6748, 0.0653], ["Al", 0.2886, 0.4402, 0.6161], ["N", 0.6561, 0.227, 0.8229], ["N", 0.2281, 0.1432, 0.6706], ["N", 0.609, 0.5433, 0.6372], ["N", 0.4044, 0.9692, 0.6244], ["Si", 0.8711, 0.0678, 0.6127], ["Al", 0.0574, 0.3872, 0.7282], ["N", 0.7416, 0.6966, 0.7698], ["N", 0.2919, 0.9362, 0.2725], ["N", 0.8676, 0.7547, 0.3462], ["Si", 0.8907, 0.2829, 0.52], ["Al", 0.0662, 0.8878, 0.606], ["Al", 0.4882, 0.5893, 0.8961], ["Si", 0.3679, 0.677, 0.464], ["N", 0.3517, 0.0964, 0.4546], ["N", 0.184, 0.9369, 0.5226], ["N", 0.7169, 0.0945, 0.0376], ["Si", 0.2482, 0.7663, 0.8579], ["Si", 0.8415, 0.4369, 0.1017], ["N", 0.4448, 0.8116, 0.4443], ["N", 0.7483, 0.7292, 0.1256], ["Al", 0.512, 0.4642, 0.3172], ["N", 0.9642, 0.387, 0.1844], ["Si", 0.6735, 0.3622, 0.8972], ["N", 0.4981, 0.062, 0.2378], ["N", 0.5576, 0.4498, 0.923], ["Si", 0.4203, 0.9429, 0.194], ["Si", 0.9976, 0.7264, 0.2957], ["N", 0.9557, 0.3613, 0.4159], ["N", 0.5566, 0.8007, 0.7292], ["Si", 0.6368, 0.6923, 0.6558], ["N", 0.2718, 0.1499, 0.9391], ["Al", 0.5757, 0.4138, 0.076], ["N", 0.424, 0.6018, 0.3401], ["N", 0.165, 0.6774, 0.7727], ["Al", 0.2637, 0.3285, 0.2668], ["N", 0.9483, 0.7352, 0.8859], ["N", 0.8673, 0.1358, 0.4778], ["Al", 0.5164, 0.735, 0.3181], ["Si", 0.6448, 0.7884, 0.8517], ["N", 0.7962, 0.5105, 0.2255], ["N", 0.9033, 0.9119, 0.1093], ["N", 0.506, 0.8151, 0.1768], ["N", 0.0601, 0.2226, 0.8063], ["N", 0.2356, 0.6929, 0.402], ["N", 0.7921, 0.952, 0.6269], ["N", 0.0173, 0.6011, 0.3909], ["N", 0.5837, 0.0209, 0.4683], ["Al", 0.707, 0.9285, 0.4971], ["Al", 0.8396, 0.5543, 0.8329], ["N", 0.3809, 0.5785, 0.5777], ["Al", 0.4042, 0.7602, 0.0408], ["Al", 0.0072, 0.8728, 0.9555], ["N", 0.7133, 0.7624, 0.545], ["Al", 0.8047, 0.8458, 0.2332], ["N", 0.7696, 0.3364, 0.5833], ["N", 0.7714, 0.4131, 0.8043], ["N", 0.3074, 0.184, 0.1818], ["Si", 0.0241, 0.6771, 0.7682], ["N", 0.2676, 0.7162, 0.1341], ["N", 0.4184, 0.3484, 0.5941], ["Si", 0.0901, 0.3224, 0.4577], ["N", 0.5708, 0.5297, 0.1798], ["Si", 0.4502, 0.9108, 0.7516], ["N", 0.7221, 0.1918, 0.2706]]}, "run_times": ["r²SCAN and HSE06 on the channel's crystal in our DFT code (8 atoms): 8 s on 16 vCPUs (Intel Xeon).", "melt, quench and vibrations of the glass with PET-MAD, 6 runs (130 atoms): 1,259 to 3,785 s each on 4 vCPUs (AMD EPYC, Intel Xeon).", "r²SCAN relaxation of the glass in our DFT code, 5 runs (130 atoms): 117 to 394 s each on 16 vCPUs (AMD EPYC, Intel Xeon).", "levels of the glass in our DFT code, once with HSE06 and twice with dielectric-dependent PBE0, 5 runs (130 atoms): 137 to 277 s each on 16 vCPUs (AMD EPYC, Intel Xeon).", "r²SCAN relaxation of the glass in our DFT code, with no result: 255 s on 16 vCPUs (Intel Xeon).", "melt and quench of the insulator on the channel with PET-MAD, 10 runs (306 atoms): 851 to 1,942 s each on 16 vCPUs (AMD EPYC, Intel Xeon).", "r²SCAN relaxation of the stack in our DFT code, 10 runs (402 atoms): 151 to 547 s each on 16 vCPUs (AMD EPYC, Intel Xeon)."]}